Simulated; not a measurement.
{"material": "TiN(001) on Pb-ended PbTiO₃(100) (tetragonal perovskite structure)", "family": "metal films on ceramics with which they would react", "design": {"metal": "TiN(001)", "substrate": "PbTiO3(100):Pb"}, "interface": "TiN(001) on Pb-ended PbTiO₃(100) (tetragonal perovskite structure)", "metal_structure": "rock salt", "model": "A clean film on a clean face, at 0 K. It is strained to a common cell with at least six of its atoms to a layer, and never to a smaller one or a multiple of that, even where the two lattices match, so it usually meets the face at many different sites. The work of adhesion is the work to part them, or twice the metal's surface energy if that is less. The contact angle follows from it by the Young–Dupré equation.", "method": "r²SCAN+rVV10 with PAW at 450 eV, in the DFT code. The learned potential PET-MAD searched for the face's reconstruction and the film's placing, and DFT relaxed the lowest that it found, with the ceramic's lower half held and the film's outer layers rigid. There is no dipole correction. Each material's crystal and surface energy, and an insulator's band edges, were calculated once beforehand, and aren't among this design's timed runs.", "check_against_measurements": {"summary": "This method failed its check. On 45 pairs that would react, changes in the work of adhesion were 1.3 J/m² from those of liquid drops, mostly read at second hand, where 0.45 was allowed and predicting none gives 0.94. Under half of the large changes had the right sign. The drops' works were divided by 0.78, for temperature. A real drop lies on the products of its reaction, while this film lies on the unreacted crystal. The angle was not scored, and the height and any barrier are unchecked.", "properties": {}}, "warnings": ["This face's ending names its highest atoms, or an ionic crystal's highest cation, which needn't make up its whole outer plane.", "A barrier below about 1 eV may be no barrier at all, since r²SCAN's Fermi level stops near its own conduction edge, which lies up to 0.8 eV below HSE06's.", "There is no Hubbard U, and no spin unless the metal is a magnet, so electrons that pass to the oxide's cations are poorly described.", "There is no spin–orbit coupling, which weakens the bonds of metallic bismuth, and lowers the conduction edge of a compound of lead or bismuth.", "The film is perfectly ordered, and none of its elements is let gather at a face. Its contact angle is only formal."], "work_of_adhesion_J_per_m2": 0.6, "work_to_part_J_per_m2": 0.6, "work_to_part_before_sides_relax_J_per_m2": 1.16, "work_to_part_by_PET_MAD_J_per_m2": 0.3, "given_back_as_sides_relax_J_per_m2": {"film": 0.24, "ceramic": 0.31}, "contact_angle_degrees": 131, "metal_surface_energy_J_per_m2": 1.78, "ceramic_surface_energy_mean_of_both_faces_J_per_m2": 1.07, "first_layer_above_highest_ceramic_atom_angstrom": 2.26, "first_layer_to_nearest_ceramic_atom": {"N–Ti": {"least_angstrom": 4.72, "mean_angstrom": 4.97, "film_atoms": 9, "film_atoms_near_the_least": 7, "near_means_within_angstrom": 0.35}, "N–O": {"least_angstrom": 2.99, "mean_angstrom": 3.14, "film_atoms": 9, "film_atoms_near_the_least": 8, "near_means_within_angstrom": 0.35}, "N–Pb": {"least_angstrom": 2.83, "mean_angstrom": 3.28, "film_atoms": 9, "film_atoms_near_the_least": 3, "near_means_within_angstrom": 0.35}, "Ti–Ti": {"least_angstrom": 4.5, "mean_angstrom": 5.04, "film_atoms": 9, "film_atoms_near_the_least": 2, "near_means_within_angstrom": 0.35}, "Ti–O": {"least_angstrom": 1.89, "mean_angstrom": 3.24, "film_atoms": 9, "film_atoms_near_the_least": 1, "near_means_within_angstrom": 0.35}, "Ti–Pb": {"least_angstrom": 3.07, "mean_angstrom": 3.39, "film_atoms": 9, "film_atoms_near_the_least": 4, "near_means_within_angstrom": 0.35}}, "in_the_top_angstrom_of_a_cell_of_the_bare_face": "1 Pb and 1 O", "area_angstrom2": 81.7, "film_principal_strains": [0.0516, -0.0334], "angle_as_laid_between_film_shortest_in_plane_bond_and_face_shortest_repeat_degrees": 19.9, "k_mesh": [3, 3, 1], "electron_barrier_with_HSE06_edges_eV": 0.45, "ceramic_HSE06_gap_on_its_mesh_eV": 2.93, "barrier_range_over_the_middle_atoms_eV": 0.55, "barrier_definition": "The bulk's HSE06 conduction edge, lined up on the electrostatic potential at the slab's middle atoms, less the slab's r²SCAN+rVV10 Fermi level. The range is the span of those atoms' line-ups. That span is between single sites of a thin, relaxed slab, and isn't the mean's error. In 173 test designs the innermost atoms alone moved the mean by at most about 0.25 eV.", "bulk_HSE06_and_r2SCAN_edges_seconds_on_16_CPUs": 9, "crystals": ["PbTiO₃ is indexed in P4mm, with a = 3.874 Å, c = 4.215 Å, as DFT relaxed it. It started from the Crystallography Open Database's entry 2107521, which PET-MAD relaxed first."], "structure_relaxed_by_PET_MAD": {"cell_angstrom": [[-7.749, 4.215, 0.0], [-3.874, -8.43, 0.0], [0.0, 0.0, 30.168]], "elements": ["Ti", "Ti", "Ti", "Ti", "Ti", "O", "O", "O", "O", "O", "O", "O", "O", "O", "O", "Pb", "Pb", "Pb", "Pb", "Pb", "O", "O", "O", "O", "O", "Ti", "Ti", "Ti", "Ti", "Ti", "O", "O", "O", "O", "O", "O", "O", "O", "O", "O", "Pb", "Pb", "Pb", "Pb", "Pb", "O", "O", "O", "O", "O", "Ti", "Ti", "Ti", "Ti", "Ti", "O", "O", "O", "O", "O", "O", "O", "O", "O", "O", "Pb", "Pb", "Pb", "Pb", "Pb", "O", "O", "O", "O", "O", "Ti", "Ti", "Ti", "Ti", "Ti", "Ti", "Ti", "Ti", "Ti", "N", "N", "N", "N", "N", "N", "N", "N", "N", "Ti", "Ti", "Ti", "Ti", "Ti", "Ti", "Ti", "Ti", "Ti", "N", "N", "N", "N", "N", "N", "N", "N", "N", "Ti", "Ti", "Ti", "Ti", "Ti", "Ti", "Ti", "Ti", "Ti", "N", "N", "N", "N", "N", "N", "N", "N", "N", "Ti", "Ti", "Ti", "Ti", "Ti", "Ti", "Ti", "Ti", "Ti", "N", "N", "N", "N", "N", "N", "N", "N", "N"], "positions_angstrom": [[-5.812, -2.273, 5.698], [-5.812, 1.942, 5.698], [-1.937, -2.273, 5.698], [-5.812, -6.488, 5.698], [-9.686, -2.273, 5.698], [-5.812, -0.522, 5.649], [-9.686, -4.737, 5.649], [-1.938, -0.522, 5.649], [-5.812, -4.737, 5.649], [-9.686, -0.522, 5.649], [-7.749, -2.593, 5.5], [-7.749, 1.622, 5.5], [-3.875, -2.593, 5.5], [-3.875, 1.622, 5.5], [-3.875, -6.808, 5.5], [-7.749, -4.272, 7.38], [-7.749, -0.057, 7.38], [-3.874, -4.272, 7.38], [-3.874, -0.057, 7.38], [-7.749, 4.158, 7.38], [-5.812, -2.581, 7.504], [-5.812, 1.634, 7.504], [-1.938, -2.581, 7.504], [-5.812, -6.796, 7.504], [-9.686, -2.581, 7.504], [-5.812, -2.249, 9.474], [-5.812, 1.966, 9.474], [-1.937, -2.249, 9.474], [-5.812, -6.464, 9.474], [-9.686, -2.249, 9.474], [-5.812, -0.485, 9.474], [-9.686, -4.7, 9.474], [-1.937, -0.485, 9.474], [-5.812, -4.7, 9.474], [-9.686, -0.485, 9.474], [-7.749, -2.609, 9.474], [-7.749, 1.606, 9.474], [-3.874, -2.609, 9.474], [-3.874, 1.606, 9.474], [-3.874, -6.824, 9.474], [-7.798, -4.15, 11.366], [-7.646, -0.035, 11.272], [-3.981, -4.241, 11.266], [-3.881, 0.054, 11.345], [-3.843, -8.366, 11.359], [-5.767, -2.617, 11.413], [-5.862, 1.56, 11.413], [-1.925, -2.576, 11.428], [-5.798, -6.848, 11.4], [-9.696, -2.582, 11.422], [-5.787, -2.316, 13.452], [-5.823, 1.959, 13.44], [-1.926, -2.376, 13.236], [-5.837, -6.422, 13.373], [-9.678, -2.177, 13.446], [-5.79, -0.528, 13.454], [-9.717, -4.699, 13.398], [-1.888, -0.614, 13.526], [-5.844, -4.656, 13.326], [-9.649, -0.379, 13.552], [-7.757, -2.609, 13.376], [-7.779, 1.527, 13.546], [-3.797, -2.669, 13.548], [-3.882, 1.558, 13.311], [-3.881, -6.813, 13.38], [-7.801, -4.138, 15.206], [-7.638, 0.011, 15.259], [-3.893, -4.178, 15.343], [-3.866, 0.102, 15.193], [-3.941, -8.26, 15.192], [-5.815, -2.752, 15.26], [-5.732, 1.592, 15.257], [-1.912, -2.957, 16.083], [-5.875, -6.84, 15.197], [-9.699, -2.632, 15.24], [-14.745, -2.966, 18.45], [-13.484, -0.166, 18.468], [-16.076, -5.77, 18.446], [-12.182, -4.383, 18.468], [-10.878, -1.603, 18.451], [-13.484, -7.143, 17.929], [-17.346, -1.604, 18.427], [-16.065, 1.242, 18.465], [-18.647, -4.403, 18.478], [-15.408, -0.873, 18.272], [-14.13, 1.943, 18.32], [-16.705, -3.684, 18.284], [-12.817, -2.27, 18.304], [-11.544, 0.545, 18.272], [-14.121, -5.061, 18.259], [-10.248, -3.688, 18.292], [-8.951, -0.89, 18.287], [-11.547, -6.491, 18.292], [-16.699, -3.679, 20.452], [-15.418, -0.877, 20.454], [-14.123, 1.94, 20.466], [-14.118, -5.11, 20.448], [-12.828, -2.273, 20.462], [-11.502, 0.558, 20.433], [-11.574, -6.509, 20.435], [-10.245, -3.695, 20.457], [-8.968, -0.837, 20.454], [-14.763, -2.98, 20.433], [-13.468, -0.165, 20.437], [-16.056, -5.789, 20.428], [-12.185, -4.392, 20.439], [-10.889, -1.569, 20.43], [-13.476, -7.19, 20.404], [-17.357, -1.584, 20.42], [-16.059, 1.236, 20.439], [-18.644, -4.382, 20.445], [-14.766, -2.977, 22.556], [-13.474, -0.167, 22.556], [-16.057, -5.787, 22.556], [-12.183, -4.382, 22.556], [-10.891, -1.572, 22.556], [-13.474, -7.192, 22.556], [-17.349, -1.572, 22.556], [-16.057, 1.238, 22.556], [-18.64, -4.382, 22.556], [-15.411, -0.87, 22.556], [-14.12, 1.94, 22.556], [-16.703, -3.68, 22.556], [-12.828, -2.275, 22.556], [-11.537, 0.535, 22.556], [-14.12, -5.085, 22.556], [-10.246, -3.68, 22.556], [-8.954, -0.87, 22.556], [-11.537, -6.49, 22.556], [-16.703, -3.68, 24.668], [-15.411, -0.87, 24.668], [-14.12, 1.94, 24.668], [-14.12, -5.085, 24.668], [-12.828, -2.275, 24.668], [-11.537, 0.535, 24.668], [-11.537, -6.49, 24.668], [-10.246, -3.68, 24.668], [-8.954, -0.87, 24.668], [-14.766, -2.977, 24.668], [-13.474, -0.167, 24.668], [-16.057, -5.787, 24.668], [-12.183, -4.382, 24.668], [-10.891, -1.572, 24.668], [-13.474, -7.192, 24.668], [-17.349, -1.572, 24.668], [-16.057, 1.238, 24.668], [-18.64, -4.382, 24.668]]}, "structure_relaxed_by_DFT": {"cell_angstrom": [[-7.749, 4.215, 0.0], [-3.874, -8.43, 0.0], [0.0, 0.0, 30.168]], "elements": ["Ti", "Ti", "Ti", "Ti", "Ti", "O", "O", "O", "O", "O", "O", "O", "O", "O", "O", "Pb", "Pb", "Pb", "Pb", "Pb", "O", "O", "O", "O", "O", "Ti", "Ti", "Ti", "Ti", "Ti", "O", "O", "O", "O", "O", "O", "O", "O", "O", "O", "Pb", "Pb", "Pb", "Pb", "Pb", "O", "O", "O", "O", "O", "Ti", "Ti", "Ti", "Ti", "Ti", "O", "O", "O", "O", "O", "O", "O", "O", "O", "O", "Pb", "Pb", "Pb", "Pb", "Pb", "O", "O", "O", "O", "O", "Ti", "Ti", "Ti", "Ti", "Ti", "Ti", "Ti", "Ti", "Ti", "N", "N", "N", "N", "N", "N", "N", "N", "N", "Ti", "Ti", "Ti", "Ti", "Ti", "Ti", "Ti", "Ti", "Ti", "N", "N", "N", "N", "N", "N", "N", "N", "N", "Ti", "Ti", "Ti", "Ti", "Ti", "Ti", "Ti", "Ti", "Ti", "N", "N", "N", "N", "N", "N", "N", "N", "N", "Ti", "Ti", "Ti", "Ti", "Ti", "Ti", "Ti", "Ti", "Ti", "N", "N", "N", "N", "N", "N", "N", "N", "N"], "positions_angstrom": [[-5.812, -2.273, 5.698], [-5.812, 1.942, 5.698], [-1.937, -2.273, 5.698], [-5.812, -6.488, 5.698], [-9.686, -2.273, 5.698], [-5.812, -0.522, 5.649], [-9.686, -4.737, 5.649], [-1.938, -0.522, 5.649], [-5.812, -4.737, 5.649], [-9.686, -0.522, 5.649], [-7.749, -2.593, 5.5], [-7.749, 1.622, 5.5], [-3.875, -2.593, 5.5], [-3.875, 1.622, 5.5], [-3.875, -6.808, 5.5], [-7.749, -4.272, 7.38], [-7.749, -0.057, 7.38], [-3.874, -4.272, 7.38], [-3.874, -0.057, 7.38], [-7.749, 4.158, 7.38], [-5.812, -2.581, 7.504], [-5.812, 1.634, 7.504], [-1.938, -2.581, 7.504], [-5.812, -6.796, 7.504], [-9.686, -2.581, 7.504], [-5.812, -2.249, 9.474], [-5.812, 1.966, 9.474], [-1.937, -2.249, 9.474], [-5.812, -6.464, 9.474], [-9.686, -2.249, 9.474], [-5.812, -0.485, 9.474], [-9.686, -4.7, 9.474], [-1.937, -0.485, 9.474], [-5.812, -4.7, 9.474], [-9.686, -0.485, 9.474], [-7.749, -2.609, 9.474], [-7.749, 1.606, 9.474], [-3.874, -2.609, 9.474], [-3.874, 1.606, 9.474], [-3.874, -6.824, 9.474], [-7.768, -4.174, 11.359], [-7.669, -0.02, 11.325], [-3.946, -4.23, 11.319], [-3.89, 0.032, 11.352], [-3.854, -8.383, 11.36], [-5.771, -2.61, 11.397], [-5.864, 1.579, 11.401], [-1.915, -2.574, 11.43], [-5.8, -6.854, 11.382], [-9.703, -2.578, 11.402], [-5.793, -2.317, 13.423], [-5.822, 1.991, 13.407], [-1.931, -2.337, 13.26], [-5.847, -6.447, 13.358], [-9.648, -2.206, 13.4], [-5.785, -0.513, 13.446], [-9.721, -4.663, 13.35], [-1.92, -0.574, 13.462], [-5.852, -4.673, 13.279], [-9.625, -0.406, 13.486], [-7.744, -2.593, 13.323], [-7.766, 1.561, 13.487], [-3.81, -2.675, 13.449], [-3.9, 1.581, 13.261], [-3.889, -6.803, 13.363], [-7.769, -4.202, 15.176], [-7.669, 0.069, 15.228], [-3.866, -4.211, 15.266], [-3.93, 0.107, 15.167], [-3.894, -8.206, 15.19], [-5.784, -2.779, 15.22], [-5.721, 1.693, 15.256], [-1.915, -2.898, 15.843], [-5.934, -6.815, 15.19], [-9.684, -2.632, 15.219], [-14.722, -2.938, 18.184], [-13.5, -0.124, 18.206], [-16.086, -5.769, 18.193], [-12.167, -4.398, 18.213], [-10.872, -1.61, 18.194], [-13.501, -7.078, 17.73], [-17.32, -1.648, 18.125], [-16.074, 1.254, 18.201], [-18.648, -4.423, 18.215], [-15.401, -0.886, 18.02], [-14.135, 1.956, 18.108], [-16.701, -3.692, 18.053], [-12.807, -2.261, 18.095], [-11.546, 0.57, 18.04], [-14.112, -5.075, 18.041], [-10.252, -3.68, 18.074], [-8.958, -0.882, 18.068], [-11.547, -6.492, 18.062], [-16.695, -3.654, 20.189], [-15.419, -0.875, 20.172], [-14.125, 1.935, 20.217], [-14.104, -5.138, 20.195], [-12.832, -2.254, 20.204], [-11.5, 0.554, 20.183], [-11.563, -6.515, 20.177], [-10.229, -3.72, 20.197], [-8.986, -0.796, 20.196], [-14.757, -2.984, 20.179], [-13.467, -0.155, 20.183], [-16.06, -5.779, 20.181], [-12.181, -4.384, 20.192], [-10.89, -1.579, 20.18], [-13.476, -7.182, 20.144], [-17.356, -1.587, 20.157], [-16.063, 1.245, 20.183], [-18.639, -4.383, 20.196], [-14.766, -2.976, 22.302], [-13.475, -0.166, 22.302], [-16.058, -5.786, 22.302], [-12.183, -4.381, 22.302], [-10.892, -1.571, 22.302], [-13.475, -7.191, 22.302], [-17.349, -1.571, 22.302], [-16.058, 1.239, 22.302], [-18.64, -4.381, 22.302], [-15.412, -0.868, 22.302], [-14.12, 1.941, 22.302], [-16.703, -3.678, 22.302], [-12.829, -2.274, 22.302], [-11.537, 0.536, 22.302], [-14.12, -5.084, 22.302], [-10.246, -3.678, 22.302], [-8.954, -0.868, 22.302], [-11.537, -6.488, 22.302], [-16.703, -3.678, 24.415], [-15.412, -0.868, 24.415], [-14.12, 1.942, 24.415], [-14.12, -5.084, 24.415], [-12.829, -2.274, 24.415], [-11.537, 0.536, 24.415], [-11.537, -6.488, 24.415], [-10.246, -3.678, 24.415], [-8.954, -0.868, 24.415], [-14.766, -2.976, 24.415], [-13.475, -0.166, 24.415], [-16.058, -5.786, 24.415], [-12.183, -4.381, 24.415], [-10.892, -1.571, 24.415], [-13.475, -7.191, 24.415], [-17.349, -1.571, 24.415], [-16.058, 1.239, 24.415], [-18.64, -4.381, 24.415]]}, "notes_on_the_results": {"warnings": ["The ceramic's top, from which the height is taken, is at its highest O, and 0.64 Å above the bare face's. Of the atoms in its outer 1 Å, 1 of 5 O has risen by 0.64 Å. The rest have kept their heights within 0.1 Å.", "By PET-MAD's energies of known phases, these two would react, by 0.05 eV an atom. This is their contact before any new phase has grown."]}, "run_times": ["search of a film's placings with PET-MAD (147 atoms): 128 s on 16 vCPUs (AMD EPYC).", "r²SCAN+rVV10 relaxation of a slab, 5 runs (72 to 147 atoms): 52 to 824 s each on 16 vCPUs (Intel Xeon).", "r²SCAN+rVV10 levels of a slab (147 atoms): 79 s on 16 vCPUs (AMD EPYC)."]}